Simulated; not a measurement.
{"material": "amorphous Si₀.₆Ba₀.₄O₁.₆ on Si₃Ge", "family": "amorphous insulators on silicon, germanium and other cubic channels", "design": {"channel": "Si3Ge", "host": "Si", "guest": "Ba", "share": 0.4, "nitrogen": 0}, "what": "one periodic stack of amorphous Si₀.₆Ba₀.₄O₁.₆ and Si₃Ge(001), with two interfaces", "formula": "Ba18Ge24O88Si91", "method": "A stack is periodic, with two abrupt interfaces on Si₃Ge(001), and has no native oxide, interlayer, hydrogen or fixed charge. The insulator has just enough extra anions to take the electrons of the faces' cut bonds. The channel is an unstrained, ordered cell of eight atoms, and not a random alloy. The insulator was melted and quenched between the faces by the learned potential PET-MAD, with every mass set to 25 u, under restraints that keep the channel whole, its back bonds free of anions, the anions apart and the film unpolarised. Then r²SCAN relaxed it for up to about eight steps at one k-point, with the channel's inner planes held, and lined up the two sides by the potentials at their atoms. The insulator's edges are medians over 6 cells of the glass alone, which PET-MAD quenched and r²SCAN relaxed. They are from PBE0 with 1/ε∞ of exact exchange, in one snapshot of PET-MAD's zero-point and 300 K vibrations. The channel's edges are HSE06's at r²SCAN's lattice, with the valence edge raised as spin–orbit coupling raises r²SCAN's. The code is our DFT code, but for the channel's lattice and spin–orbit shift and the glass's ε∞, which are VASP's.", "check_against_measurements": {"summary": "This method failed its check, against internal photoemission from one group on 12 channels and photoemission from seven groups on silicon. Between channels, a change in the insulator's conduction edge over the channel's valence edge was 0.68 eV off (root mean square), where 0.5 was allowed and predicting no change gives 0.70. A change of insulator was 0.69 eV off for electrons, against 0.64, and 0.87 for holes, against 0.92. Without silica, both were about twice as far off as predicting no change. Against internal photoemission, the conduction edges of insulators other than silica lay 0.5 eV too low on silicon, on average, and 0.5 eV too high on germanium. Barriers for holes were 0.7 eV too high on average, and Al₂O₃'s and HfO₂'s on silicon 0.9 to 2.3 eV too high. Nine of the alloy channels weren't compared, SiGe among them. The channel's gap, which the barrier for electrons subtracts, is unchecked, as are the density, the permittivity and the bonds.", "properties": {}}, "caveats": ["The potential feels no long-range field, and it sets where the ions near the interface end up, and so the interface's dipole. Melting eight pairs again in r²SCAN moved their mean barriers by up to 0.7 eV, and the standard errors leave that out.", "A stack has a gap if r²SCAN gives it over 0.3 eV at its one k-point. The others are averaged in, and the mean is unsound if they are the majority.", "By our own rule, a cell is partly crystallised if its cations' strongest Bragg peak is over half a perfect crystal's. Glassy ones have 0.15 to 0.4 of it, and some lie between.", "The hybrid's gaps of these glasses can miss those of real films by about 2 eV either way. Silica's is 9.9 eV against a measured 8.9 (Afanas'ev and Stesmans, 2000)."], "against_photoemission": "This very pair wasn't compared. In the check's Si₀.₆Hf₀.₄O₂ on Si, the insulator's conduction edge over the channel's valence edge is 0.28 eV above one group's measured value, and the barrier for holes is 1.22 eV above one group's measured value. In the check's SiO₂ on Si, the insulator's conduction edge over the channel's valence edge is 0.11 eV below the median of 3 series of measurements (whose values span 0.2 eV), and the barrier for holes is 1.13 eV above the median of 5 series of measurements (whose values span 0.5 eV). This design may miss by another amount.", "this_stack": {"electron_barrier_ev": 3.022, "hole_barrier_ev": 3.366, "r2scan_gap_at_one_k_point_ev": 0.031}, "mean_of_all_stacks": {"electron_barrier_ev": 2.31, "hole_barrier_ev": 4.079, "percent_with_a_gap": 90.0}, "partly_crystallised": false, "strongest_bragg_peak_of_the_cations": 0.204, "mean_atom_of_the_channel_faces": {"bonds_to_insulator_anions": 1.812, "bonds_to_insulator_cations": 0.0, "bonds_along_the_face": 0.125, "share_with_under_four_bonds": 0.062}, "largest_force_left_ev_angstrom": 0.331, "quench_ps": 13.8, "structure_from_learned_potential": {"lattice_angstrom": [[10.99, 0.0, 0.0], [0.0, 10.99, 0.0], [0.0, 0.0, 34.93]], "sites_fractional": [["Si", 0.0236, 0.0163, 0.3929], ["Si", 0.2236, 0.2241, 0.386], ["Si", 0.0263, 0.5307, 0.3976], ["Si", 0.2431, 0.7251, 0.3939], ["Si", 0.5198, 0.0273, 0.3934], ["Si", 0.7321, 0.2283, 0.3988], ["Si", 0.5144, 0.5072, 0.3962], ["Si", 0.7117, 0.7243, 0.3979], ["Ge", 0.1161, 0.3824, 0.3547], ["Si", 0.3818, 0.1289, 0.3525], ["Ge", 0.13, 0.8703, 0.3556], ["Si", 0.3811, 0.6187, 0.3546], ["Ge", 0.6297, 0.3718, 0.3572], ["Si", 0.8763, 0.1259, 0.3575], ["Ge", 0.6201, 0.8723, 0.3564], ["Si", 0.8764, 0.6339, 0.3598], ["Si", 0.9942, 0.2486, 0.3154], ["Ge", 0.2525, 0.9986, 0.3145], ["Si", 0.9975, 0.7509, 0.3162], ["Ge", 0.2532, 0.4995, 0.3144], ["Si", 0.5041, 0.2555, 0.3146], ["Ge", 0.7519, 0.9996, 0.3163], ["Si", 0.4968, 0.7496, 0.315], ["Ge", 0.756, 0.5025, 0.3172], ["Si", 0.1236, 0.1264, 0.2753], ["Si", 0.3764, 0.3736, 0.2753], ["Si", 0.1236, 0.6264, 0.2753], ["Si", 0.3764, 0.8736, 0.2753], ["Si", 0.6236, 0.1264, 0.2753], ["Si", 0.8764, 0.3736, 0.2753], ["Si", 0.6236, 0.6264, 0.2753], ["Si", 0.8764, 0.8736, 0.2753], ["Si", 0.9986, 0.0014, 0.2368], ["Si", 0.2514, 0.2486, 0.2368], ["Si", 0.9986, 0.5014, 0.2368], ["Si", 0.2514, 0.7486, 0.2368], ["Si", 0.4986, 0.0014, 0.2368], ["Si", 0.7514, 0.2486, 0.2368], ["Si", 0.4986, 0.5014, 0.2368], ["Si", 0.7514, 0.7486, 0.2368], ["Ge", 0.1236, 0.3736, 0.1975], ["Si", 0.3764, 0.1264, 0.1975], ["Ge", 0.1236, 0.8736, 0.1975], ["Si", 0.3764, 0.6264, 0.1975], ["Ge", 0.6236, 0.3736, 0.1975], ["Si", 0.8764, 0.1264, 0.1975], ["Ge", 0.6236, 0.8736, 0.1975], ["Si", 0.8764, 0.6264, 0.1975], ["Si", 0.9986, 0.2486, 0.1573], ["Ge", 0.2514, 0.0014, 0.1573], ["Si", 0.9986, 0.7486, 0.1573], ["Ge", 0.2514, 0.5014, 0.1573], ["Si", 0.4986, 0.2486, 0.1573], ["Ge", 0.7514, 0.0014, 0.1573], ["Si", 0.4986, 0.7486, 0.1573], ["Ge", 0.7514, 0.5014, 0.1573], ["Si", 0.1236, 0.1264, 0.118], ["Si", 0.3764, 0.3736, 0.118], ["Si", 0.1236, 0.6264, 0.118], ["Si", 0.3764, 0.8736, 0.118], ["Si", 0.6236, 0.1264, 0.118], ["Si", 0.8764, 0.3736, 0.118], ["Si", 0.6236, 0.6264, 0.118], ["Si", 0.8764, 0.8736, 0.118], ["Si", 0.9957, 0.0007, 0.0789], ["Si", 0.258, 0.2438, 0.0806], ["Si", 0.9988, 0.4968, 0.0796], ["Si", 0.2506, 0.7518, 0.079], ["Si", 0.5004, 0.997, 0.0789], ["Si", 0.7526, 0.2493, 0.0769], ["Si", 0.5013, 0.4972, 0.0783], ["Si", 0.753, 0.7482, 0.0795], ["Ge", 0.1257, 0.363, 0.0432], ["Si", 0.3741, 0.1182, 0.0394], ["Ge", 0.1189, 0.8737, 0.0391], ["Si", 0.3829, 0.6318, 0.0411], ["Ge", 0.6143, 0.3609, 0.0357], ["Si", 0.8819, 0.1273, 0.0368], ["Ge", 0.6336, 0.8762, 0.0398], ["Si", 0.8742, 0.6216, 0.0405], ["Si", 0.0454, 0.2156, 0.9999], ["Ge", 0.1982, 0.0453, 0.0016], ["Si", 0.0181, 0.7204, 0.0013], ["Ge", 0.2426, 0.5044, 0.0051], ["Si", 0.5112, 0.2081, 0.9948], ["Ge", 0.7471, 0.0107, 0.9939], ["Si", 0.5212, 0.7416, 0.0005], ["Ge", 0.7242, 0.5186, 0.9981], ["O", 0.4557, 0.4372, 0.4313], ["O", 0.7489, 0.6888, 0.6576], ["Si", 0.462, 0.0757, 0.5819], ["Si", 0.8255, 0.9377, 0.5812], ["O", 0.2013, 0.1234, 0.6731], ["O", 0.8237, 0.5864, 0.5561], ["O", 0.2817, 0.4453, 0.6701], ["O", 0.9383, 0.0337, 0.7812], ["Si", 0.8461, 0.4021, 0.8397], ["O", 0.9882, 0.3724, 0.8437], ["O", 0.6199, 0.1139, 0.9853], ["O", 0.9013, 0.014, 0.6114], ["Ba", 0.2644, 0.2252, 0.914], ["O", 0.968, 0.7533, 0.9606], ["Si", 0.5498, 0.6838, 0.7317], ["O", 0.1318, 0.1203, 0.4035], ["O", 0.1885, 0.2934, 0.5884], ["O", 0.2635, 0.4624, 0.9583], ["O", 0.3431, 0.6504, 0.6312], ["O", 0.6393, 0.3492, 0.9039], ["O", 0.733, 0.362, 0.7359], ["O", 0.822, 0.4673, 0.7981], ["O", 0.4472, 0.9862, 0.4319], ["O", 0.1376, 0.6783, 0.8933], ["O", 0.1476, 0.7003, 0.718], ["Si", 0.4973, 0.8815, 0.7909], ["O", 0.7644, 0.3772, 0.5864], ["Si", 0.3856, 0.8766, 0.4593], ["O", 0.7572, 0.2841, 0.8425], ["O", 0.3488, 0.9909, 0.5827], ["O", 0.3738, 0.4417, 0.5988], ["Ba", 0.142, 0.9926, 0.6114], ["O", 0.0386, 0.2635, 0.9573], ["O", 0.611, 0.6298, 0.9882], ["O", 0.6167, 0.6127, 0.4064], ["O", 0.1045, 0.5762, 0.8236], ["O", 0.9971, 0.3511, 0.6354], ["O", 0.7707, 0.4925, 0.9492], ["Si", 0.8464, 0.4365, 0.5539], ["Ba", 0.0286, 0.4984, 0.9277], ["O", 0.7244, 0.7508, 0.5126], ["Ba", 0.8226, 0.2146, 0.6465], ["O", 0.9846, 0.4633, 0.4348], ["O", 0.6927, 0.9237, 0.6703], ["Ba", 0.3584, 0.1788, 0.7979], ["O", 0.578, 0.5422, 0.7429], ["Si", 0.5952, 0.4046, 0.7215], ["O", 0.2287, 0.0521, 0.8534], ["Si", 0.8576, 0.7111, 0.5311], ["O", 0.7884, 0.9624, 0.9495], ["Ba", 0.9706, 0.6085, 0.6658], ["Si", 0.6958, 0.486, 0.9079], ["O", 0.7774, 0.2837, 0.4396], ["Si", 0.9859, 0.1451, 0.7567], ["O", 0.9731, 0.1206, 0.7086], ["Ba", 0.4084, 0.2403, 0.6707], ["O", 0.9523, 0.4855, 0.7326], ["O", 0.3284, 0.3468, 0.5272], ["Si", 0.6765, 0.0666, 0.5206], ["Ba", 0.4555, 0.2541, 0.4732], ["O", 0.7268, 0.7907, 0.4392], ["O", 0.3172, 0.7783, 0.4304], ["Si", 0.8243, 0.2614, 0.4846], ["O", 0.3618, 0.917, 0.8076], ["Si", 0.8604, 0.404, 0.7564], ["Si", 0.121, 0.0814, 0.7077], ["Si", 0.1878, 0.6739, 0.8498], ["O", 0.6189, 0.1305, 0.4087], ["Ba", 0.7142, 0.069, 0.8021], ["O", 0.4762, 0.747, 0.7668], ["O", 0.2039, 0.018, 0.9527], ["Si", 0.1686, 0.8151, 0.6902], ["Ba", 0.0521, 0.9672, 0.4926], ["O", 0.8086, 0.4923, 0.8753], ["Ba", 0.0977, 0.5025, 0.4931], ["O", 0.4219, 0.22, 0.588], ["O", 0.2907, 0.9362, 0.4871], ["O", 0.9731, 0.9487, 0.4291], ["O", 0.507, 0.8158, 0.634], ["O", 0.4652, 0.8061, 0.9645], ["O", 0.5161, 0.3281, 0.8377], ["Ba", 0.5318, 0.5659, 0.8244], ["O", 0.12, 0.6144, 0.9964], ["O", 0.1318, 0.9357, 0.7162], ["Si", 0.7574, 0.7965, 0.6891], ["O", 0.1642, 0.8173, 0.8344], ["O", 0.7902, 0.0343, 0.5473], ["Ba", 0.0494, 0.9009, 0.9128], ["O", 0.6695, 0.7639, 0.726], ["O", 0.3265, 0.6323, 0.8443], ["O", 0.9218, 0.2713, 0.7683], ["O", 0.5318, 0.9987, 0.7657], ["O", 0.4355, 0.2516, 0.9599], ["O", 0.8898, 0.8089, 0.7064], ["Si", 0.2856, 0.5137, 0.6302], ["Ba", 0.9961, 0.8001, 0.7697], ["Si", 0.3274, 0.3249, 0.5718], ["O", 0.3496, 0.8636, 0.8837], ["O", 0.5992, 0.5887, 0.898], ["O", 0.9713, 0.6927, 0.5041], ["O", 0.6011, 0.4021, 0.6751], ["Ba", 0.369, 0.6373, 0.9191], ["O", 0.1503, 0.5191, 0.6097], ["Ba", 0.2051, 0.486, 0.7411], ["O", 0.6705, 0.9694, 0.4861], ["Si", 0.4049, 0.7491, 0.6596], ["O", 0.1393, 0.1486, 0.7507], ["O", 0.1891, 0.4162, 0.8777], ["Si", 0.1287, 0.4269, 0.8364], ["Si", 0.078, 0.389, 0.6002], ["O", 0.5079, 0.8028, 0.4758], ["O", 0.1406, 0.6253, 0.4093], ["O", 0.9409, 0.1814, 0.4897], ["O", 0.5964, 0.8552, 0.8241], ["Si", 0.6186, 0.2689, 0.8646], ["O", 0.8973, 0.8239, 0.5609], ["O", 0.6023, 0.1252, 0.8689], ["Si", 0.28, 0.9163, 0.8471], ["O", 0.1003, 0.8043, 0.6503], ["O", 0.8312, 0.3918, 0.5092], ["O", 0.6938, 0.2007, 0.502], ["Ba", 0.5731, 0.9203, 0.9031], ["O", 0.5534, 0.0523, 0.6208], ["Si", 0.6546, 0.824, 0.4786], ["Ba", 0.6226, 0.5497, 0.6167], ["O", 0.4714, 0.6704, 0.6926], ["O", 0.1982, 0.3618, 0.8019], ["O", 0.3133, 0.8435, 0.6791], ["O", 0.996, 0.4182, 0.5616], ["O", 0.6966, 0.8787, 0.5956], ["O", 0.5478, 0.0725, 0.5434], ["Si", 0.6127, 0.918, 0.6314], ["O", 0.4853, 0.3204, 0.7367]]}, "structure_after_r2scan": {"lattice_angstrom": [[10.99, 0.0, 0.0], [0.0, 10.99, 0.0], [0.0, 0.0, 34.93]], "sites_fractional": [["Si", 0.0204, 0.0153, 0.3924], ["Si", 0.2155, 0.217, 0.3791], ["Si", 0.0252, 0.5319, 0.3975], ["Si", 0.2428, 0.7258, 0.3922], ["Si", 0.5192, 0.0275, 0.3934], ["Si", 0.731, 0.2291, 0.3969], ["Si", 0.5116, 0.5082, 0.3946], ["Si", 0.7089, 0.7242, 0.397], ["Ge", 0.1143, 0.3854, 0.3538], ["Si", 0.3853, 0.1285, 0.3517], ["Ge", 0.1283, 0.8706, 0.3549], ["Si", 0.3794, 0.6196, 0.3535], ["Ge", 0.629, 0.3729, 0.356], ["Si", 0.875, 0.126, 0.3568], ["Ge", 0.6178, 0.8725, 0.3562], ["Si", 0.8754, 0.6351, 0.3602], ["Si", 0.9937, 0.2474, 0.315], ["Ge", 0.2512, 0.9986, 0.3143], ["Si", 0.9967, 0.75, 0.3159], ["Ge", 0.2532, 0.4997, 0.3136], ["Si", 0.5047, 0.2563, 0.3138], ["Ge", 0.7509, 0.9993, 0.316], ["Si", 0.4963, 0.7494, 0.3146], ["Ge", 0.7572, 0.5041, 0.3169], ["Si", 0.1236, 0.1264, 0.2753], ["Si", 0.3764, 0.3736, 0.2753], ["Si", 0.1236, 0.6264, 0.2753], ["Si", 0.3764, 0.8736, 0.2753], ["Si", 0.6236, 0.1264, 0.2753], ["Si", 0.8764, 0.3736, 0.2753], ["Si", 0.6236, 0.6264, 0.2753], ["Si", 0.8764, 0.8736, 0.2753], ["Si", 0.9986, 0.0014, 0.2368], ["Si", 0.2514, 0.2486, 0.2368], ["Si", 0.9986, 0.5014, 0.2368], ["Si", 0.2514, 0.7486, 0.2368], ["Si", 0.4986, 0.0014, 0.2368], ["Si", 0.7514, 0.2486, 0.2368], ["Si", 0.4986, 0.5014, 0.2368], ["Si", 0.7514, 0.7486, 0.2368], ["Ge", 0.1236, 0.3736, 0.1975], ["Si", 0.3764, 0.1264, 0.1975], ["Ge", 0.1236, 0.8736, 0.1975], ["Si", 0.3764, 0.6264, 0.1975], ["Ge", 0.6236, 0.3736, 0.1975], ["Si", 0.8764, 0.1264, 0.1975], ["Ge", 0.6236, 0.8736, 0.1975], ["Si", 0.8764, 0.6264, 0.1975], ["Si", 0.9986, 0.2486, 0.1573], ["Ge", 0.2514, 0.0014, 0.1573], ["Si", 0.9986, 0.7486, 0.1573], ["Ge", 0.2514, 0.5014, 0.1573], ["Si", 0.4986, 0.2486, 0.1573], ["Ge", 0.7514, 0.0014, 0.1573], ["Si", 0.4986, 0.7486, 0.1573], ["Ge", 0.7514, 0.5014, 0.1573], ["Si", 0.1236, 0.1264, 0.118], ["Si", 0.3764, 0.3736, 0.118], ["Si", 0.1236, 0.6264, 0.118], ["Si", 0.3764, 0.8736, 0.118], ["Si", 0.6236, 0.1264, 0.118], ["Si", 0.8764, 0.3736, 0.118], ["Si", 0.6236, 0.6264, 0.118], ["Si", 0.8764, 0.8736, 0.118], ["Si", 0.997, 0.9993, 0.0789], ["Si", 0.2542, 0.2487, 0.0812], ["Si", 0.9968, 0.4991, 0.0793], ["Si", 0.2502, 0.7526, 0.0792], ["Si", 0.4992, 0.9993, 0.0796], ["Si", 0.7517, 0.2494, 0.0765], ["Si", 0.5003, 0.4989, 0.0785], ["Si", 0.7533, 0.7472, 0.0798], ["Ge", 0.1234, 0.3669, 0.0426], ["Si", 0.3719, 0.1241, 0.0419], ["Ge", 0.1218, 0.8749, 0.0391], ["Si", 0.3802, 0.6312, 0.0417], ["Ge", 0.615, 0.3683, 0.0356], ["Si", 0.8837, 0.1265, 0.0371], ["Ge", 0.6294, 0.874, 0.0417], ["Si", 0.8757, 0.6258, 0.0395], ["Si", 0.0468, 0.2142, 0.0002], ["Ge", 0.2046, 0.0493, 0.0031], ["Si", 0.0196, 0.726, 0.0006], ["Ge", 0.2409, 0.5088, 0.0043], ["Si", 0.5078, 0.2139, 0.9974], ["Ge", 0.7431, 0.0087, 0.9966], ["Si", 0.5169, 0.7413, 0.0017], ["Ge", 0.7243, 0.5254, 0.9977], ["O", 0.4511, 0.4371, 0.4293], ["O", 0.755, 0.698, 0.6553], ["Si", 0.4671, 0.0819, 0.5807], ["Si", 0.8308, 0.942, 0.5783], ["O", 0.1989, 0.1355, 0.6686], ["O", 0.8238, 0.5896, 0.5524], ["O", 0.2778, 0.4617, 0.6677], ["O", 0.9441, 0.0429, 0.7784], ["Si", 0.8482, 0.4024, 0.8384], ["O", 0.9915, 0.3772, 0.8404], ["O", 0.617, 0.1163, 0.9955], ["O", 0.909, 0.0208, 0.6071], ["Ba", 0.2536, 0.2402, 0.9166], ["O", 0.9736, 0.7691, 0.9601], ["Si", 0.5417, 0.6966, 0.7281], ["O", 0.1322, 0.1198, 0.4018], ["O", 0.1884, 0.3008, 0.5856], ["O", 0.2676, 0.4615, 0.958], ["O", 0.3451, 0.6607, 0.6259], ["O", 0.6458, 0.3428, 0.9032], ["O", 0.7357, 0.384, 0.7323], ["O", 0.8189, 0.4711, 0.7977], ["O", 0.4441, 0.9891, 0.4316], ["O", 0.1488, 0.6802, 0.8923], ["O", 0.1559, 0.7127, 0.7157], ["Si", 0.4996, 0.8896, 0.7877], ["O", 0.7641, 0.3813, 0.5832], ["Si", 0.3825, 0.877, 0.458], ["O", 0.7629, 0.2812, 0.8414], ["O", 0.3579, 0.9921, 0.5794], ["O", 0.3745, 0.4466, 0.5974], ["Ba", 0.1508, 0.9952, 0.6089], ["O", 0.0403, 0.2614, 0.9571], ["O", 0.6083, 0.6334, 0.9871], ["O", 0.6151, 0.6119, 0.4056], ["O", 0.1127, 0.5834, 0.8223], ["O", 0.9963, 0.3613, 0.6326], ["O", 0.772, 0.4911, 0.9493], ["Si", 0.8471, 0.4401, 0.5511], ["Ba", 0.0292, 0.5075, 0.9268], ["O", 0.7221, 0.7573, 0.5113], ["Ba", 0.8257, 0.2172, 0.6446], ["O", 0.9894, 0.4638, 0.4353], ["O", 0.7028, 0.9336, 0.6672], ["Ba", 0.3771, 0.1944, 0.8009], ["O", 0.5737, 0.5573, 0.7404], ["Si", 0.5953, 0.4203, 0.7195], ["O", 0.2348, 0.059, 0.8546], ["Si", 0.8562, 0.7157, 0.5286], ["O", 0.7517, 0.9679, 0.95], ["Ba", 0.974, 0.6124, 0.6669], ["Si", 0.699, 0.4809, 0.9077], ["O", 0.7759, 0.2905, 0.4369], ["Si", 0.9868, 0.1555, 0.7535], ["O", 0.9725, 0.1291, 0.7054], ["Ba", 0.4062, 0.2569, 0.6695], ["O", 0.9584, 0.4987, 0.7339], ["O", 0.3345, 0.3513, 0.5257], ["Si", 0.6811, 0.0706, 0.5183], ["Ba", 0.4695, 0.2628, 0.4739], ["O", 0.7222, 0.7936, 0.4379], ["O", 0.3204, 0.7791, 0.4278], ["Si", 0.8286, 0.2672, 0.4813], ["O", 0.3711, 0.928, 0.8085], ["Si", 0.8614, 0.4156, 0.7554], ["Si", 0.1214, 0.0937, 0.7041], ["Si", 0.1989, 0.6787, 0.8487], ["O", 0.6197, 0.1307, 0.4078], ["Ba", 0.7228, 0.0503, 0.8075], ["O", 0.4642, 0.7637, 0.7613], ["O", 0.2348, 0.0253, 0.9546], ["Si", 0.1697, 0.8255, 0.6869], ["Ba", 0.0458, 0.9704, 0.493], ["O", 0.8122, 0.4897, 0.8749], ["Ba", 0.1018, 0.5156, 0.4927], ["O", 0.4205, 0.2238, 0.5869], ["O", 0.2831, 0.9311, 0.4853], ["O", 0.9703, 0.9505, 0.429], ["O", 0.5142, 0.8227, 0.6322], ["O", 0.4532, 0.8091, 0.9674], ["O", 0.5305, 0.3578, 0.8346], ["Ba", 0.5565, 0.5993, 0.8239], ["O", 0.1198, 0.6182, 0.9937], ["O", 0.1349, 0.9477, 0.7122], ["Si", 0.7603, 0.8044, 0.6873], ["O", 0.1741, 0.8232, 0.8338], ["O", 0.7994, 0.0326, 0.5422], ["Ba", 0.09, 0.9007, 0.9133], ["O", 0.6601, 0.7771, 0.7211], ["O", 0.3374, 0.6388, 0.8427], ["O", 0.9187, 0.2797, 0.7645], ["O", 0.5376, 0.0121, 0.7656], ["O", 0.4474, 0.2292, 0.9566], ["O", 0.8894, 0.8134, 0.7071], ["Si", 0.2852, 0.5246, 0.6271], ["Ba", 0.0123, 0.8141, 0.7685], ["Si", 0.3289, 0.3302, 0.5704], ["O", 0.3492, 0.8702, 0.8851], ["O", 0.6019, 0.5817, 0.8978], ["O", 0.9674, 0.7017, 0.5002], ["O", 0.5983, 0.4179, 0.6729], ["Ba", 0.3815, 0.6374, 0.9184], ["O", 0.1515, 0.5275, 0.6055], ["Ba", 0.215, 0.4984, 0.7417], ["O", 0.6636, 0.9743, 0.4839], ["Si", 0.4044, 0.7589, 0.6553], ["O", 0.1397, 0.1616, 0.7467], ["O", 0.1881, 0.4229, 0.8766], ["Si", 0.1319, 0.4333, 0.8348], ["Si", 0.0784, 0.3971, 0.5975], ["O", 0.5044, 0.8041, 0.4749], ["O", 0.14, 0.6274, 0.4077], ["O", 0.9458, 0.1876, 0.4851], ["O", 0.6046, 0.8443, 0.8166], ["Si", 0.6196, 0.2797, 0.8611], ["O", 0.8989, 0.8242, 0.5592], ["O", 0.5805, 0.1392, 0.8628], ["Si", 0.2877, 0.9243, 0.8472], ["O", 0.0958, 0.8097, 0.648], ["O", 0.8329, 0.3963, 0.5061], ["O", 0.7009, 0.2035, 0.4993], ["Ba", 0.5192, 0.9961, 0.9224], ["O", 0.5568, 0.0603, 0.6196], ["Si", 0.6507, 0.8282, 0.4772], ["Ba", 0.6259, 0.5587, 0.615], ["O", 0.4617, 0.6786, 0.6894], ["O", 0.2033, 0.3684, 0.8006], ["O", 0.3112, 0.8571, 0.6722], ["O", 0.9967, 0.423, 0.5586], ["O", 0.6994, 0.8904, 0.5927], ["O", 0.5568, 0.0851, 0.543], ["Si", 0.6184, 0.9265, 0.6295], ["O", 0.4862, 0.3342, 0.7343]]}, "definitions": "The barrier for holes is the channel's valence edge less the insulator's, and that for electrons is the insulator's conduction edge less the channel's. By our own rule, the glass's valence edge passes over one filled level for every 20 anions, which in oxides usually puts it 0.2 to 0.7 eV under the highest, and with nitrogen can put it further. Its conduction edge passes over up to as many empty levels that are spread over fewer than ten atoms.", "run_times": ["r²SCAN and HSE06 on the channel's crystal in our DFT code (8 atoms): 120 s on 16 vCPUs (Intel Xeon).", "melt, quench and vibrations of the glass with PET-MAD, 6 runs (104 atoms): 977 to 2,021 s each on 4 vCPUs (AMD EPYC, Intel Xeon).", "r²SCAN relaxation of the glass in our DFT code, 6 runs (104 atoms): 149 to 1,485 s each on 16 vCPUs (AMD EPYC, Intel Xeon).", "levels of the glass in our DFT code, once with HSE06 and twice with dielectric-dependent PBE0, 6 runs (104 atoms): 160 to 282 s each on 16 vCPUs (AMD EPYC).", "melt and quench of the insulator on the channel with PET-MAD, 10 runs (221 atoms): 828 to 1,440 s each on 16 vCPUs (AMD EPYC).", "r²SCAN relaxation of the stack in our DFT code, 10 runs (221 atoms): 149 to 398 s each on 16 vCPUs (AMD EPYC, Intel Xeon)."]}